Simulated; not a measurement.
{"formula": "Ca2Fe2O5", "space_group": "Pnma", "property": "shifts of the vibrations at Γ with pressure", "method": {"name": "harmonic modes at Γ, from force constants by displacements in r²SCAN+U, in cells with 2% less and more volume, with the shape and atoms relaxed, in the same magnetic order", "program": "The DFT code, with our own scripts for the modes and their slopes", "known_error": "We haven't tested a magnet's slopes against measurement, but in 14 insulators without moments, half of 62 measured slopes, all under 10 cm⁻¹ per GPa, were met within 0.4."}, "notes": ["A Grüneisen parameter is −d ln ν/d ln V, and a slope is that times the frequency over the bulk modulus, both at zero pressure and 0 K.", "In our tests, two codes' Grüneisen parameters differed by up to 0.15 for lines above 170 cm⁻¹, and mostly by up to 0.4 for those from 90 to 150, and none under 90 was compared. For a line near 90 cm⁻¹ that pressure softens fast, they were −5.9 and −4.4.", "Polar modes are taken at their transverse frequencies.", "The remaining notes are on the crystal's structure and ground state.", "In our tests on oxides, the gap in r²SCAN with a U missed measured ones by 0.5 eV on average, and was about as often too wide as too narrow.", "r²SCAN+U can choose the wrong magnetic order, or give one to a crystal that really has none."], "values": {"highest_mode_slope_cm-1_per_GPa": 5.8, "highest_mode_gruneisen_parameter": 1.09, "least_gruneisen_parameter_of_modes_from_50_cm-1": -0.4, "modes": [{"frequency_cm-1": 73, "symmetry": "B2u", "allowed_in": "infrared", "gruneisen_parameter": 0.1, "slope_cm-1_per_GPa": 0.1, "kinetic_energy_and_motion": "Ca 45%, Fe 32%, O 23%"}, {"frequency_cm-1": 77, "symmetry": "Au", "allowed_in": "neither Raman nor infrared", "gruneisen_parameter": -0.4, "slope_cm-1_per_GPa": -0.2, "kinetic_energy_and_motion": "Ca 37%, O 33%, Fe 31%"}, {"frequency_cm-1": 97, "symmetry": "Ag", "allowed_in": "Raman", "gruneisen_parameter": 0.4, "slope_cm-1_per_GPa": 0.3, "kinetic_energy_and_motion": "Ca 57%, O 30%"}, {"frequency_cm-1": 101, "symmetry": "B2g", "allowed_in": "Raman", "gruneisen_parameter": 0.8, "slope_cm-1_per_GPa": 0.6, "kinetic_energy_and_motion": "Fe 46%, Ca 30%, O 23%"}, {"frequency_cm-1": 106, "symmetry": "B1g", "allowed_in": "Raman", "gruneisen_parameter": 0.9, "slope_cm-1_per_GPa": 0.7, "kinetic_energy_and_motion": "Ca 58%, O 42%"}, {"frequency_cm-1": 111, "symmetry": "Ag", "allowed_in": "Raman", "gruneisen_parameter": 0.8, "slope_cm-1_per_GPa": 0.6, "kinetic_energy_and_motion": "Fe 53%, O 41%"}, {"frequency_cm-1": 117, "symmetry": "B1u", "allowed_in": "infrared", "gruneisen_parameter": 1.7, "slope_cm-1_per_GPa": 1.4, "kinetic_energy_and_motion": "Ca 66%, Fe 19%"}, {"frequency_cm-1": 118, "symmetry": "Au", "allowed_in": "neither Raman nor infrared", "gruneisen_parameter": 1.6, "slope_cm-1_per_GPa": 1.4, "kinetic_energy_and_motion": "Ca 74%, Fe 15%"}, {"frequency_cm-1": 125, "symmetry": "B3u", "allowed_in": "infrared", "gruneisen_parameter": 1.3, "slope_cm-1_per_GPa": 1.2, "kinetic_energy_and_motion": "Ca 40%, Fe 39%, O 20%"}, {"frequency_cm-1": 142, "symmetry": "B3u", "allowed_in": "infrared", "gruneisen_parameter": 1.1, "slope_cm-1_per_GPa": 1.2, "kinetic_energy_and_motion": "Fe 44%, O 32%, Ca 24%"}, {"frequency_cm-1": 149, "symmetry": "B3u", "allowed_in": "infrared", "gruneisen_parameter": 1.9, "slope_cm-1_per_GPa": 2.1, "kinetic_energy_and_motion": "Fe 58%, O 23%, Ca 19%"}, {"frequency_cm-1": 153, "symmetry": "B1g", "allowed_in": "Raman", "gruneisen_parameter": 2.0, "slope_cm-1_per_GPa": 2.3, "kinetic_energy_and_motion": "Fe 41%, O 34%, Ca 25%"}, {"frequency_cm-1": 159, "symmetry": "B1u", "allowed_in": "infrared", "gruneisen_parameter": 1.0, "slope_cm-1_per_GPa": 1.2, "kinetic_energy_and_motion": "Fe 62%, Ca 24%"}, {"frequency_cm-1": 159, "symmetry": "Au", "allowed_in": "neither Raman nor infrared", "gruneisen_parameter": 1.9, "slope_cm-1_per_GPa": 2.2, "kinetic_energy_and_motion": "Fe 57%, Ca 33%"}, {"frequency_cm-1": 164, "symmetry": "Ag", "allowed_in": "Raman", "gruneisen_parameter": 1.3, "slope_cm-1_per_GPa": 1.5, "kinetic_energy_and_motion": "O 43%, Fe 31%, Ca 26%"}, {"frequency_cm-1": 168, "symmetry": "B3g", "allowed_in": "Raman", "gruneisen_parameter": 2.2, "slope_cm-1_per_GPa": 2.7, "kinetic_energy_and_motion": "Ca 91%"}, {"frequency_cm-1": 171, "symmetry": "B2u", "allowed_in": "infrared", "gruneisen_parameter": 2.65, "slope_cm-1_per_GPa": 3.3, "kinetic_energy_and_motion": "Ca 54%, Fe 35%"}, {"frequency_cm-1": 174, "symmetry": "B2g", "allowed_in": "Raman", "gruneisen_parameter": 2.09, "slope_cm-1_per_GPa": 2.6, "kinetic_energy_and_motion": "Ca 82%"}, {"frequency_cm-1": 175, "symmetry": "B3g", "allowed_in": "Raman", "gruneisen_parameter": 1.18, "slope_cm-1_per_GPa": 1.5, "kinetic_energy_and_motion": "O 59%, Ca 39%"}, {"frequency_cm-1": 180, "symmetry": "B2u", "allowed_in": "infrared", "gruneisen_parameter": 2.84, "slope_cm-1_per_GPa": 3.7, "kinetic_energy_and_motion": "Ca 44%, Fe 30%, O 26%"}, {"frequency_cm-1": 184, "symmetry": "Au", "allowed_in": "neither Raman nor infrared", "gruneisen_parameter": 1.33, "slope_cm-1_per_GPa": 1.8, "kinetic_energy_and_motion": "Fe 47%, Ca 44%"}, {"frequency_cm-1": 189, "symmetry": "B1u", "allowed_in": "infrared", "gruneisen_parameter": 1.28, "slope_cm-1_per_GPa": 1.8, "kinetic_energy_and_motion": "Fe 78%"}, {"frequency_cm-1": 190, "symmetry": "B2g", "allowed_in": "Raman", "gruneisen_parameter": 0.79, "slope_cm-1_per_GPa": 1.1, "kinetic_energy_and_motion": "O 71%, Fe 27%"}, {"frequency_cm-1": 192, "symmetry": "B3u", "allowed_in": "infrared", "gruneisen_parameter": 2.08, "slope_cm-1_per_GPa": 2.9, "kinetic_energy_and_motion": "Fe 44%, Ca 41%, O 15%"}, {"frequency_cm-1": 194, "symmetry": "B2u", "allowed_in": "infrared", "gruneisen_parameter": 0.68, "slope_cm-1_per_GPa": 0.9, "kinetic_energy_and_motion": "O 48%, Fe 36%, Ca 17%"}, {"frequency_cm-1": 199, "symmetry": "B1u", "allowed_in": "infrared", "gruneisen_parameter": 1.74, "slope_cm-1_per_GPa": 2.5, "kinetic_energy_and_motion": "Ca 49%, Fe 42%"}, {"frequency_cm-1": 204, "symmetry": "B1g", "allowed_in": "Raman", "gruneisen_parameter": 2.44, "slope_cm-1_per_GPa": 3.6, "kinetic_energy_and_motion": "O 55%, Ca 36%"}, {"frequency_cm-1": 207, "symmetry": "B3g", "allowed_in": "Raman", "gruneisen_parameter": 1.17, "slope_cm-1_per_GPa": 1.8, "kinetic_energy_and_motion": "Ca 51%, O 31%, Fe 18%"}, {"frequency_cm-1": 208, "symmetry": "Ag", "allowed_in": "Raman", "gruneisen_parameter": 2.93, "slope_cm-1_per_GPa": 4.4, "kinetic_energy_and_motion": "O 50%, Ca 44%"}, {"frequency_cm-1": 214, "symmetry": "B3g", "allowed_in": "Raman", "gruneisen_parameter": 1.3, "slope_cm-1_per_GPa": 2.0, "kinetic_energy_and_motion": "Fe 43%, O 31%, Ca 26%"}, {"frequency_cm-1": 220, "symmetry": "Au", "allowed_in": "neither Raman nor infrared", "gruneisen_parameter": 2.3, "slope_cm-1_per_GPa": 3.7, "kinetic_energy_and_motion": "Fe 50%, O 41%; stretches Fe–O"}, {"frequency_cm-1": 220, "symmetry": "B2g", "allowed_in": "Raman", "gruneisen_parameter": 1.35, "slope_cm-1_per_GPa": 2.2, "kinetic_energy_and_motion": "Ca 69%, Fe 23%"}, {"frequency_cm-1": 223, "symmetry": "B1g", "allowed_in": "Raman", "gruneisen_parameter": 1.6, "slope_cm-1_per_GPa": 2.6, "kinetic_energy_and_motion": "O 52%, Ca 45%"}, {"frequency_cm-1": 229, "symmetry": "B1u", "allowed_in": "infrared", "gruneisen_parameter": 1.55, "slope_cm-1_per_GPa": 2.6, "kinetic_energy_and_motion": "O 46%, Fe 33%, Ca 21%"}, {"frequency_cm-1": 229, "symmetry": "B3u", "allowed_in": "infrared", "gruneisen_parameter": 1.82, "slope_cm-1_per_GPa": 3.0, "kinetic_energy_and_motion": "Ca 49%, O 28%, Fe 23%"}, {"frequency_cm-1": 236, "symmetry": "Au", "allowed_in": "neither Raman nor infrared", "gruneisen_parameter": 1.51, "slope_cm-1_per_GPa": 2.6, "kinetic_energy_and_motion": "Ca 38%, O 31%, Fe 31%"}, {"frequency_cm-1": 238, "symmetry": "B1g", "allowed_in": "Raman", "gruneisen_parameter": 0.95, "slope_cm-1_per_GPa": 1.6, "kinetic_energy_and_motion": "O 52%, Ca 48%"}, {"frequency_cm-1": 245, "symmetry": "B3g", "allowed_in": "Raman", "gruneisen_parameter": 0.81, "slope_cm-1_per_GPa": 1.4, "kinetic_energy_and_motion": "Ca 65%, O 35%"}, {"frequency_cm-1": 248, "symmetry": "Au", "allowed_in": "neither Raman nor infrared", "gruneisen_parameter": 1.2, "slope_cm-1_per_GPa": 2.2, "kinetic_energy_and_motion": "O 42%, Fe 39%, Ca 19%"}, {"frequency_cm-1": 250, "symmetry": "B3u", "allowed_in": "infrared", "gruneisen_parameter": 0.67, "slope_cm-1_per_GPa": 1.2, "kinetic_energy_and_motion": "Fe 40%, O 35%, Ca 25%"}, {"frequency_cm-1": 251, "symmetry": "B2u", "allowed_in": "infrared", "gruneisen_parameter": 2.0, "slope_cm-1_per_GPa": 3.6, "kinetic_energy_and_motion": "O 40%, Fe 37%, Ca 23%"}, {"frequency_cm-1": 252, "symmetry": "Ag", "allowed_in": "Raman", "gruneisen_parameter": 0.68, "slope_cm-1_per_GPa": 1.2, "kinetic_energy_and_motion": "O 52%, Ca 24%, Fe 24%"}, {"frequency_cm-1": 255, "symmetry": "B2g", "allowed_in": "Raman", "gruneisen_parameter": 0.85, "slope_cm-1_per_GPa": 1.6, "kinetic_energy_and_motion": "Ca 63%, O 19%, Fe 18%"}, {"frequency_cm-1": 255, "symmetry": "B1u", "allowed_in": "infrared", "gruneisen_parameter": 1.81, "slope_cm-1_per_GPa": 3.4, "kinetic_energy_and_motion": "Ca 61%, Fe 28%"}, {"frequency_cm-1": 261, "symmetry": "B2u", "allowed_in": "infrared", "gruneisen_parameter": 1.52, "slope_cm-1_per_GPa": 2.9, "kinetic_energy_and_motion": "Ca 45%, Fe 38%, O 17%"}, {"frequency_cm-1": 271, "symmetry": "Ag", "allowed_in": "Raman", "gruneisen_parameter": 1.45, "slope_cm-1_per_GPa": 2.9, "kinetic_energy_and_motion": "O 52%, Ca 44%"}, {"frequency_cm-1": 274, "symmetry": "B1g", "allowed_in": "Raman", "gruneisen_parameter": 1.09, "slope_cm-1_per_GPa": 2.2, "kinetic_energy_and_motion": "O 60%, Ca 38%"}, {"frequency_cm-1": 276, "symmetry": "B3u", "allowed_in": "infrared", "gruneisen_parameter": 1.36, "slope_cm-1_per_GPa": 2.7, "kinetic_energy_and_motion": "O 43%, Fe 33%, Ca 24%"}, {"frequency_cm-1": 288, "symmetry": "B1u", "allowed_in": "infrared", "gruneisen_parameter": 0.43, "slope_cm-1_per_GPa": 0.9, "kinetic_energy_and_motion": "O 59%, Fe 34%"}, {"frequency_cm-1": 291, "symmetry": "Ag", "allowed_in": "Raman", "gruneisen_parameter": 1.14, "slope_cm-1_per_GPa": 2.4, "kinetic_energy_and_motion": "Ca 53%, O 29%, Fe 18%"}, {"frequency_cm-1": 296, "symmetry": "B2g", "allowed_in": "Raman", "gruneisen_parameter": 1.25, "slope_cm-1_per_GPa": 2.7, "kinetic_energy_and_motion": "Ca 42%, O 34%, Fe 24%"}, {"frequency_cm-1": 299, "symmetry": "Au", "allowed_in": "neither Raman nor infrared", "gruneisen_parameter": 0.63, "slope_cm-1_per_GPa": 1.4, "kinetic_energy_and_motion": "O 90%"}, {"frequency_cm-1": 301, "symmetry": "B2u", "allowed_in": "infrared", "gruneisen_parameter": 1.41, "slope_cm-1_per_GPa": 3.1, "kinetic_energy_and_motion": "O 71%, Fe 25%"}, {"frequency_cm-1": 304, "symmetry": "B3u", "allowed_in": "infrared", "gruneisen_parameter": 1.44, "slope_cm-1_per_GPa": 3.2, "kinetic_energy_and_motion": "O 64%, Fe 31%"}, {"frequency_cm-1": 306, "symmetry": "B1u", "allowed_in": "infrared", "gruneisen_parameter": 1.12, "slope_cm-1_per_GPa": 2.5, "kinetic_energy_and_motion": "O 73%, Fe 25%"}, {"frequency_cm-1": 308, "symmetry": "B3g", "allowed_in": "Raman", "gruneisen_parameter": 1.45, "slope_cm-1_per_GPa": 3.2, "kinetic_energy_and_motion": "O 77%"}, {"frequency_cm-1": 308, "symmetry": "Au", "allowed_in": "neither Raman nor infrared", "gruneisen_parameter": 2.39, "slope_cm-1_per_GPa": 5.3, "kinetic_energy_and_motion": "O 65%, Fe 25%"}, {"frequency_cm-1": 311, "symmetry": "B2u", "allowed_in": "infrared", "gruneisen_parameter": 1.57, "slope_cm-1_per_GPa": 3.5, "kinetic_energy_and_motion": "O 83%, Fe 16%"}, {"frequency_cm-1": 313, "symmetry": "B1u", "allowed_in": "infrared", "gruneisen_parameter": 2.03, "slope_cm-1_per_GPa": 4.6, "kinetic_energy_and_motion": "O 67%, Fe 25%; stretches Fe–O"}, {"frequency_cm-1": 320, "symmetry": "B2g", "allowed_in": "Raman", "gruneisen_parameter": 1.39, "slope_cm-1_per_GPa": 3.2, "kinetic_energy_and_motion": "O 90%"}, {"frequency_cm-1": 324, "symmetry": "Ag", "allowed_in": "Raman", "gruneisen_parameter": 1.01, "slope_cm-1_per_GPa": 2.4, "kinetic_energy_and_motion": "O 62%, Ca 37%"}, {"frequency_cm-1": 330, "symmetry": "B1g", "allowed_in": "Raman", "gruneisen_parameter": 0.92, "slope_cm-1_per_GPa": 2.2, "kinetic_energy_and_motion": "O 52%, Ca 29%, Fe 19%"}, {"frequency_cm-1": 334, "symmetry": "Au", "allowed_in": "neither Raman nor infrared", "gruneisen_parameter": 1.66, "slope_cm-1_per_GPa": 4.0, "kinetic_energy_and_motion": "O 84%"}, {"frequency_cm-1": 342, "symmetry": "B2u", "allowed_in": "infrared", "gruneisen_parameter": 1.29, "slope_cm-1_per_GPa": 3.2, "kinetic_energy_and_motion": "O 60%, Fe 23%, Ca 17%"}, {"frequency_cm-1": 344, "symmetry": "B1u", "allowed_in": "infrared", "gruneisen_parameter": 1.55, "slope_cm-1_per_GPa": 3.9, "kinetic_energy_and_motion": "O 81%"}, {"frequency_cm-1": 349, "symmetry": "B3u", "allowed_in": "infrared", "gruneisen_parameter": 1.54, "slope_cm-1_per_GPa": 3.9, "kinetic_energy_and_motion": "O 44%, Fe 38%, Ca 18%"}, {"frequency_cm-1": 355, "symmetry": "B3g", "allowed_in": "Raman", "gruneisen_parameter": 1.59, "slope_cm-1_per_GPa": 4.1, "kinetic_energy_and_motion": "O 89%"}, {"frequency_cm-1": 364, "symmetry": "B1g", "allowed_in": "Raman", "gruneisen_parameter": 1.55, "slope_cm-1_per_GPa": 4.1, "kinetic_energy_and_motion": "O 86%"}, {"frequency_cm-1": 379, "symmetry": "B2g", "allowed_in": "Raman", "gruneisen_parameter": 0.63, "slope_cm-1_per_GPa": 1.7, "kinetic_energy_and_motion": "O 86%"}, {"frequency_cm-1": 381, "symmetry": "Ag", "allowed_in": "Raman", "gruneisen_parameter": 1.02, "slope_cm-1_per_GPa": 2.8, "kinetic_energy_and_motion": "O 66%, Fe 27%"}, {"frequency_cm-1": 381, "symmetry": "Au", "allowed_in": "neither Raman nor infrared", "gruneisen_parameter": 2.05, "slope_cm-1_per_GPa": 5.7, "kinetic_energy_and_motion": "O 67%, Fe 18%, Ca 16%"}, {"frequency_cm-1": 385, "symmetry": "B2u", "allowed_in": "infrared", "gruneisen_parameter": 1.61, "slope_cm-1_per_GPa": 4.5, "kinetic_energy_and_motion": "Fe 47%, O 34%, Ca 20%"}, {"frequency_cm-1": 388, "symmetry": "B3u", "allowed_in": "infrared", "gruneisen_parameter": 1.11, "slope_cm-1_per_GPa": 3.1, "kinetic_energy_and_motion": "O 63%, Fe 34%"}, {"frequency_cm-1": 394, "symmetry": "B3g", "allowed_in": "Raman", "gruneisen_parameter": 1.5, "slope_cm-1_per_GPa": 4.3, "kinetic_energy_and_motion": "O 92%"}, {"frequency_cm-1": 395, "symmetry": "Au", "allowed_in": "neither Raman nor infrared", "gruneisen_parameter": 0.88, "slope_cm-1_per_GPa": 2.5, "kinetic_energy_and_motion": "O 45%, Fe 42%"}, {"frequency_cm-1": 400, "symmetry": "Ag", "allowed_in": "Raman", "gruneisen_parameter": 1.1, "slope_cm-1_per_GPa": 3.2, "kinetic_energy_and_motion": "O 93%"}, {"frequency_cm-1": 401, "symmetry": "B1u", "allowed_in": "infrared", "gruneisen_parameter": 0.7, "slope_cm-1_per_GPa": 2.0, "kinetic_energy_and_motion": "Fe 54%, O 25%, Ca 20%"}, {"frequency_cm-1": 405, "symmetry": "B3u", "allowed_in": "infrared", "gruneisen_parameter": 0.99, "slope_cm-1_per_GPa": 2.9, "kinetic_energy_and_motion": "O 55%, Fe 34%"}, {"frequency_cm-1": 428, "symmetry": "B2g", "allowed_in": "Raman", "gruneisen_parameter": 0.94, "slope_cm-1_per_GPa": 2.9, "kinetic_energy_and_motion": "O 75%, Fe 25%; stretches Fe–O"}, {"frequency_cm-1": 430, "symmetry": "B1g", "allowed_in": "Raman", "gruneisen_parameter": 1.65, "slope_cm-1_per_GPa": 5.2, "kinetic_energy_and_motion": "O 90%"}, {"frequency_cm-1": 432, "symmetry": "B2u", "allowed_in": "infrared", "gruneisen_parameter": 1.07, "slope_cm-1_per_GPa": 3.4, "kinetic_energy_and_motion": "O 86%"}, {"frequency_cm-1": 436, "symmetry": "B1u", "allowed_in": "infrared", "gruneisen_parameter": 0.95, "slope_cm-1_per_GPa": 3.0, "kinetic_energy_and_motion": "O 75%, Fe 25%; stretches Fe–O"}, {"frequency_cm-1": 449, "symmetry": "Ag", "allowed_in": "Raman", "gruneisen_parameter": 2.63, "slope_cm-1_per_GPa": 8.6, "kinetic_energy_and_motion": "O 100%; stretches Fe–O"}, {"frequency_cm-1": 450, "symmetry": "B1g", "allowed_in": "Raman", "gruneisen_parameter": 2.55, "slope_cm-1_per_GPa": 8.3, "kinetic_energy_and_motion": "O 99%; stretches Fe–O"}, {"frequency_cm-1": 478, "symmetry": "B3u", "allowed_in": "infrared", "gruneisen_parameter": 0.58, "slope_cm-1_per_GPa": 2.0, "kinetic_energy_and_motion": "O 74%, Fe 16%"}, {"frequency_cm-1": 484, "symmetry": "B3g", "allowed_in": "Raman", "gruneisen_parameter": 1.06, "slope_cm-1_per_GPa": 3.8, "kinetic_energy_and_motion": "O 100%"}, {"frequency_cm-1": 488, "symmetry": "B2g", "allowed_in": "Raman", "gruneisen_parameter": 1.05, "slope_cm-1_per_GPa": 3.7, "kinetic_energy_and_motion": "O 98%"}, {"frequency_cm-1": 546, "symmetry": "B2u", "allowed_in": "infrared", "gruneisen_parameter": 2.06, "slope_cm-1_per_GPa": 8.2, "kinetic_energy_and_motion": "O 95%; stretches Fe–O"}, {"frequency_cm-1": 546, "symmetry": "B3u", "allowed_in": "infrared", "gruneisen_parameter": 2.01, "slope_cm-1_per_GPa": 8.0, "kinetic_energy_and_motion": "O 94%; stretches Fe–O"}, {"frequency_cm-1": 560, "symmetry": "B2g", "allowed_in": "Raman", "gruneisen_parameter": 1.53, "slope_cm-1_per_GPa": 6.2, "kinetic_energy_and_motion": "O 86%; stretches Fe–O"}, {"frequency_cm-1": 561, "symmetry": "Ag", "allowed_in": "Raman", "gruneisen_parameter": 1.06, "slope_cm-1_per_GPa": 4.3, "kinetic_energy_and_motion": "O 88%; stretches Fe–O"}, {"frequency_cm-1": 561, "symmetry": "B3u", "allowed_in": "infrared", "gruneisen_parameter": 1.1, "slope_cm-1_per_GPa": 4.5, "kinetic_energy_and_motion": "O 88%; stretches Fe–O"}, {"frequency_cm-1": 567, "symmetry": "B1u", "allowed_in": "infrared", "gruneisen_parameter": 1.75, "slope_cm-1_per_GPa": 7.2, "kinetic_energy_and_motion": "O 88%; stretches Fe–O"}, {"frequency_cm-1": 576, "symmetry": "Au", "allowed_in": "neither Raman nor infrared", "gruneisen_parameter": 2.05, "slope_cm-1_per_GPa": 8.6, "kinetic_energy_and_motion": "O 93%; stretches Fe–O"}, {"frequency_cm-1": 586, "symmetry": "B1u", "allowed_in": "infrared", "gruneisen_parameter": 1.66, "slope_cm-1_per_GPa": 7.1, "kinetic_energy_and_motion": "O 92%; stretches Fe–O"}, {"frequency_cm-1": 589, "symmetry": "B3g", "allowed_in": "Raman", "gruneisen_parameter": 1.68, "slope_cm-1_per_GPa": 7.2, "kinetic_energy_and_motion": "O 83%, Fe 17%; stretches Fe–O"}, {"frequency_cm-1": 623, "symmetry": "Au", "allowed_in": "neither Raman nor infrared", "gruneisen_parameter": 1.47, "slope_cm-1_per_GPa": 6.7, "kinetic_energy_and_motion": "O 79%, Fe 21%; stretches Fe–O"}, {"frequency_cm-1": 652, "symmetry": "B2u", "allowed_in": "infrared", "gruneisen_parameter": 1.28, "slope_cm-1_per_GPa": 6.0, "kinetic_energy_and_motion": "O 77%, Fe 23%; stretches Fe–O"}, {"frequency_cm-1": 666, "symmetry": "B2g", "allowed_in": "Raman", "gruneisen_parameter": 0.96, "slope_cm-1_per_GPa": 4.6, "kinetic_energy_and_motion": "O 99%; stretches Fe–O"}, {"frequency_cm-1": 681, "symmetry": "B1u", "allowed_in": "infrared", "gruneisen_parameter": 0.91, "slope_cm-1_per_GPa": 4.5, "kinetic_energy_and_motion": "O 100%; stretches Fe–O"}, {"frequency_cm-1": 692, "symmetry": "Ag", "allowed_in": "Raman", "gruneisen_parameter": 1.13, "slope_cm-1_per_GPa": 5.7, "kinetic_energy_and_motion": "O 93%; stretches Fe–O"}, {"frequency_cm-1": 696, "symmetry": "B3u", "allowed_in": "infrared", "gruneisen_parameter": 1.15, "slope_cm-1_per_GPa": 5.8, "kinetic_energy_and_motion": "O 92%; stretches Fe–O"}, {"frequency_cm-1": 705, "symmetry": "B2g", "allowed_in": "Raman", "gruneisen_parameter": 1.27, "slope_cm-1_per_GPa": 6.5, "kinetic_energy_and_motion": "O 99%; stretches Fe–O"}, {"frequency_cm-1": 708, "symmetry": "B3g", "allowed_in": "Raman", "gruneisen_parameter": 1.34, "slope_cm-1_per_GPa": 6.9, "kinetic_energy_and_motion": "O 95%; stretches Fe–O"}, {"frequency_cm-1": 734, "symmetry": "B1g", "allowed_in": "Raman", "gruneisen_parameter": 1.09, "slope_cm-1_per_GPa": 5.8, "kinetic_energy_and_motion": "O 78%, Fe 21%; stretches Fe–O"}], "bulk_modulus_GPa": 138, "percent_change_of_axes_for_1_percent_of_volume": {"a": 0.37, "b": 0.36, "c": 0.28}}, "structure": {"cell": {"a": 5.449, "b": 14.69, "c": 5.594}, "sites": [["Ca", "8d", 0.0282, 0.1083, 0.4785], ["Fe", "4a", 0, 0, 0], ["Fe", "4c", 0.054, 0.25, 0.9361], ["O", "4c", 0.4002, 0.25, 0.8723], ["O", "8d", 0.0299, 0.6406, 0.9229], ["O", "8d", 0.2285, 0.5179, 0.2714]], "relaxed_in": "r²SCAN+U (U = 2.5 eV on Fe)", "starting_structure": "a measured one from the Crystallography Open Database"}, "ground_state": {"method": "r²SCAN+U", "program": "dft", "energy_above_hull_meV_per_atom": 0, "magnetic_order": "antiferromagnetic"}, "notes_on_the_results": {"notes": ["A separate calculation of its harmonic spectrum, by frozen waves, found no imaginary mode at its own wavevectors."]}, "run_times": {"this_property": ["r²SCAN+U relaxation in a fixed cell, 6 runs (36 atoms, 100 k-points, spin-polarised): from 56 s (2 steps) to 1.9 min (3 steps) on 16 vCPUs (AMD EPYC), summing to 9.4 min.", "r²SCAN+U finite-difference Γ-point phonons with their ground state, 3 runs (36 atoms, 32 k-points, spin-polarised): 13 to 40 min each on 16 vCPUs, summing to 87 min.", "Together these used 26 vCPU-hours."]}}